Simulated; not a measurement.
{"formula": "Bi5Nb2O12", "space_group": "C2/m", "property": "magnetic ground state among collinear orders", "method": {"name": "r²SCAN", "program": "dft", "known_error": "On insulators without a U in our tests, it told rightly whether a magnet has a net moment or is an antiferromagnet in 124 of 135, missed measured ordered moments by 0.4 μB on average, and gave an order to 9 of 22 that really have none. Its competing phases and elements may have used one too. Put on one zero, their energies agreed within 0.13 meV per atom in nine of ten, but about one magnetic run in fifty ended in another state."}, "notes": ["The moments are spins alone, and a site's is that within a sphere whose radius is about 0.4 of its atom's shortest bond.", "The values with spin–orbit coupling rest on a further run, with no atom moved and the spins started along c. All the others leave it out.", "With spin–orbit coupling a gap in r²SCAN is usually too narrow, so it needn't be nearer the real one than the gap without."], "caution": "Some of these results are doubtful; see the notes after them.", "values": {"magnetic_order": "antiferromagnetic", "kind_of_order_is_decided_in_this_method": true, "net_moment_μB_per_formula_unit": 0.0, "site_moments_μB": {"Nb": [0.2, -0.2]}, "with_spin_orbit": {"sizes_of_spin_moments_μB": {"Nb": 0.19}}, "without_it_on_the_same_k_points": {"sizes_of_spin_moments_μB": {"Nb": 0.2}}, "list_of_orders": [{"order": "the ground state's order (spins opposed in none of the Nb–Nb pairs at 3.24 Å, all at 6.44 Å and all at 7.68 Å)", "energy_meV_per_magnetic_atom": -13.3}, {"order": "spins opposed in none of the Nb–Nb pairs at 3.24 Å, none at 6.44 Å and all at 7.68 Å", "energy_meV_per_magnetic_atom": -13.0}, {"order": "spins opposed in all of the Nb–Nb pairs at 3.24 Å, half at 6.44 Å and all at 7.68 Å", "energy_meV_per_magnetic_atom": -11.9}, {"order": "spins opposed in none of the Nb–Nb pairs at 3.24 Å, all at 6.44 Å and none at 7.68 Å", "energy_meV_per_magnetic_atom": -0.1}, {"order": "parallel spins", "energy_meV_per_magnetic_atom": 0}]}, "structure": {"cell": {"a": 12.875, "b": 6.05, "c": 7.683, "beta": 108.34}, "sites": [["Bi", "2a", 0, 0, 0], ["Bi", "4i", 0.3023, 0, 0.1495], ["Bi", "4i", 0.3116, 0, 0.6859], ["Nb", "4h", 0, 0.2326, 0.5], ["O", "4i", 0.008, 0, 0.3144], ["O", "4i", 0.4971, 0, 0.6746], ["O", "8j", 0.1522, 0.2512, 0.082], ["O", "8j", 0.16, 0.2562, 0.5991]], "relaxed_in": "r²SCAN", "starting_structure": "a calculated one from the Alexandria database"}, "ground_state": {"method": "r²SCAN", "program": "dft", "energy_above_hull_meV_per_atom": 111}, "notes_on_the_results": {"notes": ["By their coarse meshes of k-points, the list's energies can be several meV off.", "Spins are parallel out to 6.05 Å, and opposed in all of the Nb–Nb pairs at 6.44 Å and in all at 7.11 Å.", "This is the lowest state found from 13 collinear starts. The list's distances and energies, per Nb, are from rougher runs with fewer k-points, on the structure relaxed from parallel spins. With the full k-points, and relaxed only where that promised a gain, this state lies 13.2 meV per Nb below parallel spins. Relaxing this order promised next to no gain, so its structure is the one to which the parallel start relaxed. The list leaves out further states, from +0.4 up.", "The ground state's band edges weren't searched for again with spin–orbit coupling, so its gap with that may be too wide.", "Where a spin is spread over several atoms, as here, the gap in r²SCAN was typically about half of HSE06's in our tests."]}}